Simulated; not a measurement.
{"formula": "Li4BeN2", "space_group": "R-3m", "property": "effective masses", "method": {"name": "r²SCAN without spin–orbit coupling or phonons, as the bare bands' conductivity masses, averaged over each edge's carriers at 300 K", "program": "The DFT code and BoltzTraP2 26.3.1", "known_error": "In our tests against HSE06 with spin–orbit coupling, r²SCAN's mean masses were 8% off for the electrons of 12 semiconductors and 13% off for the holes of nine, which were mostly too light."}, "notes": ["A carrier's mass is the harmonic mean over directions.", "The distance to the next band is the least at one k-point, among the states within 0.1 eV of the edge.", "Coordinates of k are in the reciprocal axes of the conventional cell.", "The remaining notes are on the crystal's structure and ground state.", "The gap in r²SCAN is typically 20 to 30% too narrow, by our tests."], "structure": {"cell": {"a": 3.591, "c": 17.372}, "sites": [["Li", "6c", 0, 0, 0.2042], ["Li", "6c", 0, 0, 0.4079], ["Be", "3a", 0, 0, 0], ["N", "6c", 0, 0, 0.0879]], "relaxed_in": "r²SCAN", "starting_structure": "a calculated one, made by putting other elements into a structure from the Materials Project or the Crystallography Open Database and relaxing it with the learned potential PET-OMat"}, "values": {"electron_mass_mₑ": 0.62, "electron_masses_by_direction_mₑ": {"in the ab plane": 0.68, "along c": 0.53}, "electron_density_of_states_mass_mₑ": 1.4, "effective_density_of_conduction_states_at_300_K_per_cm3": 4.2e+19, "conduction_bottom_at": "zone-boundary point k = (0.5, 0, 0.5)", "distance_to_the_next_conduction_band_eV": 2.87, "hole_mass_mₑ": 1.5, "hole_masses_by_direction_mₑ": {"in the ab plane": 1.3, "along c": 2.2}, "hole_density_of_states_mass_mₑ": 3.1, "effective_density_of_valence_states_at_300_K_per_cm3": 1.3e+20, "valence_top_at": "zone-boundary point k = (0, 0, 1.5)", "distance_to_the_next_valence_band_eV": 0.0}, "ground_state": {"method": "r²SCAN", "program": "dft", "energy_above_hull_meV_per_atom": 0, "magnetic_order": "none"}, "notes_on_the_results": {"notes": ["Two bands meet at the valence top, to within 5 meV."]}, "run_times": {"this_property": ["r²SCAN single point with band energies, 5 runs (7 atoms, 196 k-points): from 4 s (bands at 98 k-points) to 9 s (bands at 320 k-points) on 4 vCPUs, summing to 32 s.", "BoltzTraP2, band interpolation and Boltzmann transport (7 atoms, 3 bands, 595 irreducible k-points): 9 s on 4 vCPUs (AMD EPYC).", "Together these used 2.7 vCPU-minutes."]}}